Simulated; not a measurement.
{"formula": "Sr2IrB10", "space_group": "Pbam", "property": "Bader charges", "method": {"name": "r²SCAN, with Bader's analysis of the density", "program": "our DFT code", "known_error": "In our tests on over 100 crystals, our DFT code's and VASP's mean charges of an element differed by 0.01 e in the median, and by about 0.3 e at most, in perchlorates, where our DFT code's match a calculation with all the electrons."}, "notes": ["Sites are numbered by element in the order of the structure's list, and are given only where an element's atoms differ by 0.05 e or more.", "A Bader charge is not an oxidation state: in a salt it's usually smaller, and in an alloy it also counts how the atoms share the space.", "Our own script averages the atoms' charges, and gives any maximum of the density on a bond between two like atoms of a non-metal or metalloid to those atoms.", "Electrons between the atoms, as in an electride, count as an atom's unless the density has a maximum there.", "The values leave out spin–orbit coupling."], "structure": {"cell": {"a": 5.801, "b": 11.572, "c": 4.253}, "sites": [["Sr", "4g", 0.2052, 0.3647, 0], ["Ir", "2b", 0, 0, 0.5], ["B", "4h", 0.0512, 0.1917, 0.5], ["B", "4h", 0.1209, 0.5436, 0.5], ["B", "4h", 0.1446, 0.6966, 0.5], ["B", "8i", 0.2137, 0.1171, 0.2008]], "relaxed_in": "r²SCAN", "starting_structure": "a calculated one from the Alexandria database"}, "values": {"mean_charges_e": {"Sr": 1.48, "Ir": -0.49, "B": -0.25}, "charges_of_unlike_sites_e": {"B1": -0.25, "B2": -0.25, "B3": -0.28, "B4": -0.23}, "mean_basin_volumes_Å3": {"Sr": 15.9, "Ir": 18.7, "B": 9.2}}, "ground_state": {"method": "r²SCAN", "program": "our DFT code", "energy_above_hull_meV_per_atom": 91, "magnetic_order": "none"}, "run_times": {"this_property": ["Our DFT code, r²SCAN single point with Bader charges (26 atoms, 288 k-points): 25 s on 16 vCPUs (Intel Xeon)."]}}